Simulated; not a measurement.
{"what": "the Al 2p and O 1s XPS lines at a defect", "defect": "a dangling bond on Si, backed by three O", "passivant": "Al in place of the Si", "place": "3.1 Å into the amorphous SiO₂ from interface 1, Si(001) under SiO₂", "stack": "SiO₂ on Si(001)", "series": ["XPS lines: one dangling bond's passivants (at H139, a dangling bond on Si, backed by three O) in a stack of SiO₂ on Si(001), by the passivant", "XPS lines: Al in place of the Si on the dangling bonds in a stack of SiO₂ on Si(001)"], "model": "The clean cell has 258 atoms and is 12.2 × 12.2 Å in the plane. It repeats 18 Å of Si and 12 Å of amorphous SiO₂, with no vacuum. In the plane the Si has r²SCAN's lattice constant (a = 5.444 Å). The film is one small, fully bonded network of about 2.3 g/cm³, which stands in for the glass. The channel's atoms with one, two and three bonds to O number 2, 6 and 2 at interface 1, and 4, 5 and 2 at interface 2. The cell is one of 48 networks that were annealed by switching bonds under a model of springs, with six H atoms on chosen sorts of site. The learned potential PET-MAD relaxed the lowest, and r²SCAN chose among eight for a low energy, a clean gap, a small field in the channel and a usual density. The cell was aged until 47 anneals and pushes with PET-MAD proposed nothing that r²SCAN put 0.01 eV lower. r²SCAN then relaxed its atoms and its period. A real interface has many local structures, and this is only one.", "method": "XPS binding energies by ΔSCF in VASP 6.6.1, with plane waves to 420 eV and PAW potentials, in the screened hybrid HSE06, the meta-GGA r²SCAN and the GGA PBEsol, each self-consistent. A binding energy is the total energy with one core electron taken from one atom, less the ground state's, with the atoms held. The valence electrons relax about the hole. The hole is spherical and has no spin, and the other core electrons are frozen, so there are no multiplets, spin–orbit splittings, satellites or widths. The structures were relaxed beforehand in our DFT code's HSE06. The runs have the one k-point (¼, ¼, ¼). The electron leaves the cell, and the hole's periodic images are removed by this study's own solution of Komsa and Pasquarello's model, with the layers' calculated optical permittivities. That leaves a lone hole at its nearest interface, with the thick layer on each side going on for ever, and with any layer of under 8.5 Å between them as it is. No layer has free carriers. The defect has the lowest form that a search found near its site, from starts that were built by rule or proposed by learned potentials. It's named as it was built, and its bonds show what it became. Only a few of the added and near atoms have a hole. Most near ones were picked for a bond to an added atom or for the largest change of their potential in our DFT code, so they aren't typical. Each charge has the spin that a search for lower electronic states found in our DFT code, and keeps it with the hole. Of the charges that stayed at the defect, those given are up to three that HSE06 has lowest as the Fermi level crosses the gap of Si, with the one at its top, and the neutral one of a bare O vacancy. None under −4 was tried, and those over +4 only for some impurities and added protons. The defect's own images are removed by that model too, with static permittivities, and its cell is lined up with the clean stack at the far atoms. The PAW files are Al_GW, H, O and Si_GW. VASP's warning from BRMIX comes once, as a charged cell's run starts from neutral atoms' densities, and is harmless there. Where mixing didn't settle, a run went on by direct minimisation, and any error from FEXCP is that first try's.", "known_errors": "Against measurements, this study's HSE06 values (r²SCAN's at metals) were off on average by 0.32 eV (28.4%) in 55 shifts of atoms at interfaces or defects (with the right sign in 50 of the 51 of 0.3 eV or more), 0.33 eV (12.1%) in 16 shifts between layers (with the right sign in 16 of the 16 of 0.3 eV or more) and 0.42 eV (42% of a typical shift of 1 eV) in 38 lines counted from another element's or from a metal's Fermi level. Our marks are 25% with nine right signs in ten for each of the first two groups, and 0.5 eV for the third. By those, the first misses. Without GeO₂'s values, whose miss led us to change Ge's PAW file, the first group was 0.29 eV (26.6%) off, and the first misses. 49 more measured values have no calculated one. A measured peak's assignment to a bonding is itself often inferred, and some were measured on another shell, as Ga's and Ge's 3d. Of the shifts in the first two groups, O's 12 were 0.50 eV (32.1%) off. As a test of the frozen core, HSE06's shifts between gas molecules were set against all-electron ΔSCF in PySCF: Al 2p was, on average over 2 shifts, 0.15 eV (12%) off; O 1s was, on average over 15 shifts, 0.02 eV (1%) off. In r²SCAN, a cell of twice the area moved six shifts in three clean stacks by up to 0.04 eV (4% of a shift of 1 eV), and a 4 × 4 mesh of k-points by up to 0.01. A shift between two layers includes this model's interface dipole. Its error can only be judged from the band offsets, which have the functional's own error too. In our DFT code's HSE06 its barrier for holes from Si into amorphous SiO₂, as a mean over its interfaces, is 0.74 eV (17%) under the median of 4 laboratories' measurements. Over this study's defects the size checks average 0.02, 0.03 and 0.07 eV at charges 0, ±1 and ±2 (about 9, 3 and 6% of the initial-state changes), though far-reaching forms have none. At ±3 and ±4, where few have one, the correction for the defect's images averages 0.4 eV (25%). No higher charge has one, so those are the least sure. ", "notes": ["No value is given where the hole pulls an empty level under the filled ones, and draws electrons into it, which sudden photoemission need not do. That is so in r²SCAN and PBEsol for Al259 in charge 0."], "conventions": "A shift is positive where the binding energy is higher, and counts from a layer's mean line in the clean stack: O 1s from that of the amorphous SiO₂. A mean line is that of the layer's regular inner atoms, with their mean initial state and the mean screening of up to three of them. A shift's initial-state part is that of the core's Kohn–Sham level in the ground state, and its final-state part is the rest, which comes from how the hole is screened. Each binding energy is calculated as a difference from the same line in a gas, and put on an absolute scale by the measured Al 2p at 79.33 eV in Al(C₅H₇O₂)₃ (as given in Schaaf, Lawrence Berkeley Laboratory preprint LBL-4176, 1975, on an old scale that is probably about 0.2 eV low) and O 1s at 539.9 eV in H₂O (as given in Huang, J. Chem. Theory Comput., 20, 7990, 2024). A shift uses no measured value. The valence edge of Si is its bulk's, at the layer's middle in the clean stack, in each functional's own bands, and a crystal's includes spin–orbit coupling. Its distance from this cell's last filled level is our DFT code's, with r²SCAN's for PBEsol. A measurement from the Fermi level is higher by that level's height over the edge. An IAO charge is an atom's charge in our DFT code's intrinsic atomic orbitals, in HSE06, without the hole. Atoms keep their numbers in the clean stack. A depth counts from the plane that divides two layers, which an interface's own atoms can lie on either side of. Both interfaces are Si(001) under SiO₂. Added atoms follow the last. A change is an atom's binding energy with the defect, less its own in the clean stack. Places in Å count from the defect's centre, with z across the layers.", "mean_lines_of_the_clean_stack": [{"line": "O 1s", "layer": "amorphous SiO₂", "inner_atoms": 42, "of_which_a_hole_counts_in_the_mean": 3, "shift_eV": "the zero", "O 1s binding energy from the valence edge of Si, eV": {"HSE06": 532.3, "r²SCAN": 532.63, "PBEsol": 532.79}, "standard_deviation_of_their_initial_state_shifts_in_PBEsol_eV": 0.1, "slope_of_the_layer's_initial_state_shifts_along_z_in_PBEsol_eV_per_nm": 0.11, "part of the line that is screening by the other layers, in the continuum model, eV": -0.22}], "the_same_atoms_in_the_clean_stack": [{"atom": "O177", "place": "4.3 Å into the amorphous SiO₂ from interface 1", "bonds_angstrom": {"Si157": 1.61, "Si138": 1.62}, "bond_angles_degrees": [138], "iao_charge": -0.93, "O 1s shift, eV": {"HSE06": -0.3, "r²SCAN": -0.3, "PBEsol": -0.3}, "parts_of_PBEsol's_shift_eV": {"initial_state": -0.17, "final_state": -0.13}}, {"atom": "O241", "place": "3.8 Å into the amorphous SiO₂ from interface 1", "bonds_angstrom": {"Si167": 1.606, "Si138": 1.616}, "bond_angles_degrees": [159], "iao_charge": -0.92, "O 1s shift, eV": {"HSE06": -0.16, "r²SCAN": -0.15, "PBEsol": -0.15}, "parts_of_PBEsol's_shift_eV": {"initial_state": -0.03, "final_state": -0.12}}], "with_the_defect": [{"charge": "0", "net_spin_moment_mu_B": 0, "Fermi levels at which our DFT code's HSE06 has it lowest of the charges that stayed at the defect, in eV over the valence edge of Si where that layer comes nearest, in a gap of 1.13 eV": [0.0, 1.13], "place": "3.2 Å into the amorphous SiO₂ from interface 1", "new_bonds_angstrom": {"O176–Al259": 1.69, "O177–Al259": 1.68, "O241–Al259": 1.67}, "atoms_with_a_hole": [{"atom": "Al259", "which": "added", "place": "3.2 Å into the amorphous SiO₂ from interface 1", "bonds_angstrom": {"O241": 1.672, "O177": 1.683, "O176": 1.688}, "bond_angles_degrees": [116, 118, 125], "iao_charge": 1.5, "Al 2p binding energy from the valence edge of Si, eV": {"HSE06": 75.32}}, {"atom": "O177", "which": "bonded to the added Al", "place": "4.3 Å into the amorphous SiO₂ from interface 1", "bonds_angstrom": {"Si157": 1.6, "Al259": 1.683}, "bond_angles_degrees": [121], "iao_charge": -0.95, "O 1s shift, eV": {"HSE06": -0.73, "r²SCAN": -0.75, "PBEsol": -0.72}, "parts_of_PBEsol's_shift_eV": {"initial_state": -0.54, "final_state": -0.18}, "change_eV": {"HSE06": -0.43, "r²SCAN": -0.45, "PBEsol": -0.43}, "parts_of_PBEsol's_change_eV": {"initial_state": -0.37, "final_state": -0.06}}, {"atom": "O241", "which": "bonded to the added Al", "place": "3.7 Å into the amorphous SiO₂ from interface 1", "bonds_angstrom": {"Si167": 1.6, "Al259": 1.672}, "bond_angles_degrees": [140], "iao_charge": -0.95, "O 1s shift, eV": {"HSE06": -0.51, "r²SCAN": -0.51, "PBEsol": -0.49}, "parts_of_PBEsol's_shift_eV": {"initial_state": -0.32, "final_state": -0.17}, "change_eV": {"HSE06": -0.34, "r²SCAN": -0.36, "PBEsol": -0.34}, "parts_of_PBEsol's_change_eV": {"initial_state": -0.29, "final_state": -0.05}}], "near_atoms_angstrom": {"Al259": [0.0, 0.0, 0.0], "O241": [0.36, -1.54, 0.54], "O177": [-0.57, 1.08, 1.15], "O176": [0.43, 0.62, -1.51], "Si157": [0.44, 1.86, 2.12], "O208": [1.94, 1.75, 1.45], "Si148": [0.76, 2.13, -2.01], "Si167": [1.42, -2.29, 1.48], "O232": [1.78, 2.84, -0.97], "O253": [2.88, -1.66, 1.17], "O207": [-0.64, 3.0, -1.95], "H141": [-1.4, -3.46, -0.01], "O258": [0.41, 1.2, 3.6], "Si145": [2.68, 2.72, 0.36], "O192": [1.18, -2.07, 3.07], "O140": [-2.16, -3.33, 0.56], "O220": [0.06, 3.42, 2.1]}, "PBEsol's initial-state changes of the near atoms' lines, with no hole, eV": {"O241 1s": -0.29, "O177 1s": -0.37, "O176 1s": -0.19, "Si157 2p": -0.14, "O208 1s": 0.15, "Si148 2p": -0.14, "Si167 2p": -0.19, "O232 1s": 0.01, "O253 1s": 0.01, "O207 1s": -0.03, "O258 1s": -0.04, "Si145 2p": 0.07, "O192 1s": -0.05, "O140 1s": 0.02, "O220 1s": -0.04}}], "agreement_of_the_functionals_on_the_changes": {"margin": 0.1, "all methods": {"on_each_atom's_sign": {"agree": 2, "disagree": 0}, "on_each_pair's_order": {"agree": 0, "disagree": 0, "too_close_to_tell": 1}}, "r²SCAN against HSE06": {"on_each_atom's_sign": {"agree": 2, "disagree": 0}, "on_each_pair's_order": {"agree": 0, "disagree": 0, "too_close_to_tell": 1}, "mean_difference": -0.02, "mean_absolute_difference_as_percent_of_the_mean_size": 5.2, "mean_absolute_difference_in_changes_between_atoms_as_percent_of_their_mean_size": null}, "PBEsol against HSE06": {"on_each_atom's_sign": {"agree": 2, "disagree": 0}, "on_each_pair's_order": {"agree": 0, "disagree": 0, "too_close_to_tell": 1}, "mean_difference": 0.0, "mean_absolute_difference_as_percent_of_the_mean_size": 0.0, "mean_absolute_difference_in_changes_between_atoms_as_percent_of_their_mean_size": null}}, "median minutes for one hole on 32 CPUs, with each functional starting from the last one's orbitals": {"PBEsol": 4.7, "r²SCAN": 5.5, "HSE06": 22.0}, "run_times": ["single points of the ground state in VASP, in PBEsol, then r²SCAN, then HSE06, 2 runs (257 to 258 atoms): 2,171 to 2,456 s each on 32 vCPUs (AMD EPYC, Intel Xeon).", "single points with a core hole in VASP, in PBEsol, then r²SCAN, then HSE06, 8 runs (257 to 258 atoms): 1,548 to 25,092 s each on 32 vCPUs (AMD EPYC, Intel Xeon).", "single points with a core hole and no empty bands in VASP, from PBEsol's ground state, in PBEsol, then r²SCAN (257 atoms): 1,355 s on 32 vCPUs (Intel Xeon)."]}